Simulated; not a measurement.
{"formula": "Ba2MgBi2", "space_group": "Cmc2_1", "property": "refractive index and optical absorption", "method": {"name": "r²SCAN with spin–orbit coupling, by independent particles, with the shift that would give HSE06's gap without the coupling, and without excitons, local fields or phonons", "program": "dft", "known_error": "In our tests it missed 15 measured gaps of compounds of Tl, Pb or Bi by 0.4 eV on average, mostly too low, and eight refractive indices were 4% too high."}, "notes": ["Each transition is smeared by 0.1 eV, which limits how well an onset is placed.", "The remaining notes are on the crystal's structure and ground state.", "The ground state's two gaps alone don't show whether spin–orbit coupling has inverted the bands.", "Without spin–orbit coupling, the gap in r²SCAN+rVV10 of a compound of Pb, Bi or Po can be far wider than the real one, as it is in PbTe and Bi₂Te₃.", "With spin–orbit coupling a gap in r²SCAN+rVV10 is usually too narrow, unless the bands are inverted, so it needn't be nearer the real one than the gap without."], "caution": "Some of these results are doubtful; see the notes after them.", "values": {"refractive_index_at_long_wavelengths": 3.38, "electronic_permittivity": 11.4, "refractive_index_at_589_nm": 3.8, "refractive_index_at_589_nm_by_polarisation": {"along a": 3.93, "along b": 3.76, "along c": 3.72}, "birefringence_at_long_wavelengths": 0.04, "birefringence_at_589_nm": 0.204, "abbe_number": null, "onset_of_direct_absorption_at_1_per_μm_eV": 0.7, "onset_above_band_gap_eV": 0.18, "onset_of_direct_absorption_at_10_per_μm_eV": 1.57, "direct_absorption_at_589_nm_per_μm": 31, "efficiency_of_an_ideal_solar_cell_0.5_μm_thick_by_direct_absorption_percent": 14.5}, "structure": {"cell": {"a": 4.996, "b": 18.659, "c": 8.538}, "sites": [["Ba", "4a", 0, 0.0325, 0], ["Ba", "4a", 0, 0.205, 0.3254], ["Mg", "4a", 0, 0.4076, 0.148], ["Bi", "4a", 0, 0.1686, 0.7278], ["Bi", "4a", 0, 0.4372, 0.7929]], "relaxed_in": "r²SCAN+rVV10", "starting_structure": "a calculated one from the Open Quantum Materials Database"}, "ground_state": {"method": "r²SCAN+rVV10", "program": "dft", "energy_above_hull_meV_per_atom": 0, "magnetic_order": "none"}, "notes_on_the_results": {"notes": ["Every transition is moved up by 0.06 eV, which without the coupling would make the least direct gap 0.95 eV, as in HSE06. The coupling narrows r²SCAN's least direct gap by 0.42 eV, to 0.47 eV, which the shift makes 0.53 eV. It narrows r²SCAN's band gap by 0.43 eV, and the same change turns the 0.95 eV in HSE06 into 0.53 eV.", "Some polarisation reaches 1 per μm at 0.66 eV, and at 0.79 eV all of them do, a spread of 0.13 eV. By axis, it is first reached at 0.79 eV along a, 0.69 eV along b and 0.66 eV along c.", "Up to 8 eV, the mean ε₂, smoothed, has a peak of 13 at 2.7 eV.", "Light of 589 nm lies above the direct gap, so the index there is the real part of a complex one, which we haven't tested and which can change fast with the wavelength. The mean index doesn't rise from 656 nm to 486, where it is 3.91 and 3.54, so it has no Abbe number.", "Sunlight (AM1.5G) offers 65.9 mA/cm² above the band gap of 0.53 eV, of which a film 500 nm thick on a mirror, with no reflection at its front, absorbs 59.8. With only the radiative loss of a perfect absorber with that gap, a film's efficiency would be 14.5%.", "Without the coupling, by the same functional and shift, absorption would reach 1 per μm at 1.13 eV, which is 0.18 eV above its band gap of 0.95 eV; the spread between polarisations would be 0.10 eV; at 589 nm the absorption would be 21 per μm and the index 4.15; a film's efficiency would be 27.1%.", "The coupling could be strong enough here to have inverted the bands, which this crystal's symmetry wouldn't show. If it has, this isn't an ordinary insulator's spectrum."]}, "run_times": {"this_property": ["r²SCAN single point, 2 runs (10 atoms): 17 s (24 k-points) and 34 s (144 k-points) on 4 vCPUs (AMD EPYC).", "r²SCAN single point with band energies (10 atoms, 60 k-points, bands at 102 k-points): 25 s on 16 vCPUs (AMD EPYC).", "r²SCAN single point with band energies (10 atoms, 60 k-points, bands at 11 k-points): 23 s on 4 vCPUs (AMD EPYC).", "HSE06 single point with band energies (10 atoms, 48 k-points, bands at 2 k-points): 40 s on 32 vCPUs (AMD EPYC).", "r²SCAN+SOC single point with band energies (10 atoms, 48 k-points, with a search for the band edges over many further k-points): 39 s on 16 vCPUs (AMD EPYC).", "r²SCAN+SOC ground state and band symmetries (10 atoms, 144 k-points): 2.1 min on 16 vCPUs (AMD EPYC).", "r²SCAN+SOC single point with independent-particle optics (10 atoms, 162 k-points, 1,296-point k-mesh for the optics, 174 empty bands): 29 min on 32 vCPUs (AMD EPYC).", "r²SCAN single point with independent-particle optics (10 atoms, 162 k-points, 1,296-point k-mesh for the optics, 87 empty bands): 6.2 min on 16 vCPUs (AMD EPYC).", "r²SCAN single point with independent-particle optics (10 atoms, 80 k-points, 87 empty bands): 15 min on 4 vCPUs (AMD EPYC).", "Together these used 19 vCPU-hours."]}}